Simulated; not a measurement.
{"series": "Responses to fields and strains: Al0.67Sc0.33N with 1 X on cation sites and 1 O on anion sites, in a cell of 48 formula units, stress-free", "what_changes": "the element X", "about": "These values are gathered from the members' own records, and the series may have further members that aren't given here. A pair of members is compared in the methods that have both. The methods disagree on it if two put it in opposite orders, each by more than any stated margin, and it's otherwise too close to tell if one is within that margin. Signs are counted likewise. A percentage is null where the mean size is within the margin. Agreement between methods doesn't show that they're right.", "quantities": [{"quantity": "the wurtzite phase's static permittivity along c", "methods_and_checks": ["DFT, for one domain at 0 K, from structures that the learned potential PET-MAD proposed. Each functional has its own relaxations. Against measurements, the static permittivity of stress-free cells in r²SCAN+rVV10 had errors of −35 to +15% (9 values) in AlN and its alloys."], "members": [{"member": "Mg", "r²SCAN+rVV10": 13.07, "r²SCAN": 12.99, "PBEsol": 14.1, "LDA": 14.01, "HSE06": 12.92}, {"member": "Ca", "r²SCAN+rVV10": 13.32, "r²SCAN": 13.25, "PBEsol": 14.39, "LDA": 14.27, "HSE06": 13.15}, {"member": "Zn", "r²SCAN+rVV10": 13.87, "r²SCAN": 13.74, "PBEsol": 15.07, "LDA": 14.97, "HSE06": 13.75}, {"member": "Be", "r²SCAN+rVV10": 13.13, "r²SCAN": 13.08, "PBEsol": 14.14, "LDA": 14.03, "HSE06": 12.94}], "agreement": {"margin": 0.05, "all methods": {"on_each_member's_sign": {"agree": 4, "disagree": 0}, "on_each_pair's_order": {"agree": 5, "disagree": 0, "too_close_to_tell": 1}}, "r²SCAN against r²SCAN+rVV10": {"on_each_member's_sign": {"agree": 4, "disagree": 0}, "on_each_pair's_order": {"agree": 6, "disagree": 0}, "mean_difference": -0.0825, "mean_absolute_difference_as_percent_of_the_mean_size": 0.6, "mean_absolute_difference_in_changes_between_members_as_percent_of_their_mean_size": 9.7}, "PBEsol against r²SCAN+rVV10": {"on_each_member's_sign": {"agree": 4, "disagree": 0}, "on_each_pair's_order": {"agree": 5, "disagree": 0, "too_close_to_tell": 1}, "mean_difference": 1.08, "mean_absolute_difference_as_percent_of_the_mean_size": 8.1, "mean_absolute_difference_in_changes_between_members_as_percent_of_their_mean_size": 23.6}, "LDA against r²SCAN+rVV10": {"on_each_member's_sign": {"agree": 4, "disagree": 0}, "on_each_pair's_order": {"agree": 5, "disagree": 0, "too_close_to_tell": 1}, "mean_difference": 0.972, "mean_absolute_difference_as_percent_of_the_mean_size": 7.3, "mean_absolute_difference_in_changes_between_members_as_percent_of_their_mean_size": 23.6}, "HSE06 against r²SCAN+rVV10": {"on_each_member's_sign": {"agree": 4, "disagree": 0}, "on_each_pair's_order": {"agree": 5, "disagree": 0, "too_close_to_tell": 1}, "mean_difference": -0.158, "mean_absolute_difference_as_percent_of_the_mean_size": 1.2, "mean_absolute_difference_in_changes_between_members_as_percent_of_their_mean_size": 8.9}}}, {"quantity": "the wurtzite phase's e33, in C/m²", "methods_and_checks": ["DFT, for one domain at 0 K, from structures that the learned potential PET-MAD proposed. Each functional has its own relaxations. Against measurements, the constants e of stress-free cells in r²SCAN+rVV10 had errors of −13 to +24% (14 values) in AlN and its alloys."], "members": [{"member": "Mg", "r²SCAN+rVV10": 2.65, "r²SCAN": 2.52, "PBEsol": 2.83, "LDA": 3.02, "HSE06": 2.65}, {"member": "Ca", "r²SCAN+rVV10": 2.7, "r²SCAN": 2.58, "PBEsol": 2.87, "LDA": 3.05, "HSE06": 2.7}, {"member": "Zn", "r²SCAN+rVV10": 2.79, "r²SCAN": 2.65, "PBEsol": 2.98, "LDA": 3.18, "HSE06": 2.8}, {"member": "Be", "r²SCAN+rVV10": 2.58, "r²SCAN": 2.46, "PBEsol": 2.76, "LDA": 2.95, "HSE06": 2.57}], "agreement": {"margin": 0.015, "all methods": {"on_each_member's_sign": {"agree": 4, "disagree": 0}, "on_each_pair's_order": {"agree": 6, "disagree": 0}}, "r²SCAN against r²SCAN+rVV10": {"on_each_member's_sign": {"agree": 4, "disagree": 0}, "on_each_pair's_order": {"agree": 6, "disagree": 0}, "mean_difference": -0.128, "mean_absolute_difference_as_percent_of_the_mean_size": 4.8, "mean_absolute_difference_in_changes_between_members_as_percent_of_their_mean_size": 10.3}, "PBEsol against r²SCAN+rVV10": {"on_each_member's_sign": {"agree": 4, "disagree": 0}, "on_each_pair's_order": {"agree": 6, "disagree": 0}, "mean_difference": 0.18, "mean_absolute_difference_as_percent_of_the_mean_size": 6.7, "mean_absolute_difference_in_changes_between_members_as_percent_of_their_mean_size": 8.8}, "LDA against r²SCAN+rVV10": {"on_each_member's_sign": {"agree": 4, "disagree": 0}, "on_each_pair's_order": {"agree": 6, "disagree": 0}, "mean_difference": 0.37, "mean_absolute_difference_as_percent_of_the_mean_size": 13.8, "mean_absolute_difference_in_changes_between_members_as_percent_of_their_mean_size": 17.6}, "HSE06 against r²SCAN+rVV10": {"on_each_member's_sign": {"agree": 4, "disagree": 0}, "on_each_pair's_order": {"agree": 6, "disagree": 0}, "mean_difference": 0.0, "mean_absolute_difference_as_percent_of_the_mean_size": 0.2, "mean_absolute_difference_in_changes_between_members_as_percent_of_their_mean_size": 8.8}}}, {"quantity": "the wurtzite phase's d33 with its plane clamped, in pm/V", "methods_and_checks": ["DFT, for one domain at 0 K, from structures that the learned potential PET-MAD proposed. Each functional has its own relaxations. Against measurements, the constants d of stress-free cells in r²SCAN+rVV10 had errors of −22 to +28% (9 values) in AlN and its alloys."], "members": [{"member": "Mg", "r²SCAN+rVV10": 13.35, "r²SCAN": 12.43, "PBEsol": 16.18, "LDA": 17.23, "HSE06": 13.45}, {"member": "Ca", "r²SCAN+rVV10": 13.83, "r²SCAN": 12.95, "PBEsol": 16.62, "LDA": 17.49, "HSE06": 13.88}, {"member": "Zn", "r²SCAN+rVV10": 14.21, "r²SCAN": 13.2, "PBEsol": 17.31, "LDA": 18.27, "HSE06": 14.41}, {"member": "Be", "r²SCAN+rVV10": 12.62, "r²SCAN": 11.8, "PBEsol": 15.33, "LDA": 16.4, "HSE06": 12.57}], "agreement": {"margin": 0.05, "all methods": {"on_each_member's_sign": {"agree": 4, "disagree": 0}, "on_each_pair's_order": {"agree": 6, "disagree": 0}}, "r²SCAN against r²SCAN+rVV10": {"on_each_member's_sign": {"agree": 4, "disagree": 0}, "on_each_pair's_order": {"agree": 6, "disagree": 0}, "mean_difference": -0.908, "mean_absolute_difference_as_percent_of_the_mean_size": 6.7, "mean_absolute_difference_in_changes_between_members_as_percent_of_their_mean_size": 11.6}, "PBEsol against r²SCAN+rVV10": {"on_each_member's_sign": {"agree": 4, "disagree": 0}, "on_each_pair's_order": {"agree": 6, "disagree": 0}, "mean_difference": 2.86, "mean_absolute_difference_as_percent_of_the_mean_size": 21.2, "mean_absolute_difference_in_changes_between_members_as_percent_of_their_mean_size": 23.0}, "LDA against r²SCAN+rVV10": {"on_each_member's_sign": {"agree": 4, "disagree": 0}, "on_each_pair's_order": {"agree": 6, "disagree": 0}, "mean_difference": 3.84, "mean_absolute_difference_as_percent_of_the_mean_size": 28.5, "mean_absolute_difference_in_changes_between_members_as_percent_of_their_mean_size": 24.8}, "HSE06 against r²SCAN+rVV10": {"on_each_member's_sign": {"agree": 4, "disagree": 0}, "on_each_pair's_order": {"agree": 6, "disagree": 0}, "mean_difference": 0.075, "mean_absolute_difference_as_percent_of_the_mean_size": 0.7, "mean_absolute_difference_in_changes_between_members_as_percent_of_their_mean_size": 15.2}}}, {"quantity": "the wurtzite phase's thickness coupling kt², in %", "methods_and_checks": ["DFT, for one domain at 0 K, from structures that the learned potential PET-MAD proposed. Each functional has its own relaxations. Against measurements, the coupling of stress-free cells in r²SCAN+rVV10 had errors of −4 to +94% (7 values) in AlN and its alloys."], "members": [{"member": "Mg", "r²SCAN+rVV10": 23.4, "r²SCAN": 21.4, "PBEsol": 26.8, "LDA": 29.6, "HSE06": 23.8}, {"member": "Ca", "r²SCAN+rVV10": 24.0, "r²SCAN": 22.2, "PBEsol": 27.2, "LDA": 29.7, "HSE06": 24.3}, {"member": "Zn", "r²SCAN+rVV10": 24.4, "r²SCAN": 22.3, "PBEsol": 27.9, "LDA": 30.5, "HSE06": 24.9}, {"member": "Be", "r²SCAN+rVV10": 21.9, "r²SCAN": 20.1, "PBEsol": 25.2, "LDA": 28.0, "HSE06": 22.0}], "agreement": {"margin": 0.15, "all methods": {"on_each_member's_sign": {"agree": 4, "disagree": 0}, "on_each_pair's_order": {"agree": 4, "disagree": 0, "too_close_to_tell": 2}}, "r²SCAN against r²SCAN+rVV10": {"on_each_member's_sign": {"agree": 4, "disagree": 0}, "on_each_pair's_order": {"agree": 5, "disagree": 0, "too_close_to_tell": 1}, "mean_difference": -1.92, "mean_absolute_difference_as_percent_of_the_mean_size": 8.2, "mean_absolute_difference_in_changes_between_members_as_percent_of_their_mean_size": 13.6}, "PBEsol against r²SCAN+rVV10": {"on_each_member's_sign": {"agree": 4, "disagree": 0}, "on_each_pair's_order": {"agree": 6, "disagree": 0}, "mean_difference": 3.35, "mean_absolute_difference_as_percent_of_the_mean_size": 14.3, "mean_absolute_difference_in_changes_between_members_as_percent_of_their_mean_size": 12.3}, "LDA against r²SCAN+rVV10": {"on_each_member's_sign": {"agree": 4, "disagree": 0}, "on_each_pair's_order": {"agree": 5, "disagree": 0, "too_close_to_tell": 1}, "mean_difference": 6.03, "mean_absolute_difference_as_percent_of_the_mean_size": 25.7, "mean_absolute_difference_in_changes_between_members_as_percent_of_their_mean_size": 18.5}, "HSE06 against r²SCAN+rVV10": {"on_each_member's_sign": {"agree": 4, "disagree": 0}, "on_each_pair's_order": {"agree": 6, "disagree": 0}, "mean_difference": 0.325, "mean_absolute_difference_as_percent_of_the_mean_size": 1.4, "mean_absolute_difference_in_changes_between_members_as_percent_of_their_mean_size": 16.0}}}, {"quantity": "the wurtzite phase's C33, in GPa", "methods_and_checks": ["DFT, for one domain at 0 K, from structures that the learned potential PET-MAD proposed. Each functional has its own relaxations. Against measurements, the stiffness of stress-free cells in r²SCAN+rVV10 had errors of −16 to +14% (19 values) in AlN and its alloys."], "members": [{"member": "Mg", "r²SCAN+rVV10": 198.0, "r²SCAN": 203.0, "PBEsol": 175.0, "LDA": 175.0, "HSE06": 197.0}, {"member": "Ca", "r²SCAN+rVV10": 195.0, "r²SCAN": 199.0, "PBEsol": 173.0, "LDA": 174.0, "HSE06": 194.0}, {"member": "Zn", "r²SCAN+rVV10": 196.0, "r²SCAN": 201.0, "PBEsol": 172.0, "LDA": 174.0, "HSE06": 194.0}, {"member": "Be", "r²SCAN+rVV10": 204.0, "r²SCAN": 209.0, "PBEsol": 180.0, "LDA": 180.0, "HSE06": 204.0}], "agreement": {"margin": 1.5, "all methods": {"on_each_member's_sign": {"agree": 4, "disagree": 0}, "on_each_pair's_order": {"agree": 3, "disagree": 0, "too_close_to_tell": 3}}, "r²SCAN against r²SCAN+rVV10": {"on_each_member's_sign": {"agree": 4, "disagree": 0}, "on_each_pair's_order": {"agree": 5, "disagree": 0, "too_close_to_tell": 1}, "mean_difference": 4.75, "mean_absolute_difference_as_percent_of_the_mean_size": 2.4, "mean_absolute_difference_in_changes_between_members_as_percent_of_their_mean_size": 10.3}, "PBEsol against r²SCAN+rVV10": {"on_each_member's_sign": {"agree": 4, "disagree": 0}, "on_each_pair's_order": {"agree": 5, "disagree": 0, "too_close_to_tell": 1}, "mean_difference": -23.2, "mean_absolute_difference_as_percent_of_the_mean_size": 11.7, "mean_absolute_difference_in_changes_between_members_as_percent_of_their_mean_size": 24.1}, "LDA against r²SCAN+rVV10": {"on_each_member's_sign": {"agree": 4, "disagree": 0}, "on_each_pair's_order": {"agree": 3, "disagree": 0, "too_close_to_tell": 3}, "mean_difference": -22.5, "mean_absolute_difference_as_percent_of_the_mean_size": 11.3, "mean_absolute_difference_in_changes_between_members_as_percent_of_their_mean_size": 34.5}, "HSE06 against r²SCAN+rVV10": {"on_each_member's_sign": {"agree": 4, "disagree": 0}, "on_each_pair's_order": {"agree": 5, "disagree": 0, "too_close_to_tell": 1}, "mean_difference": -1.0, "mean_absolute_difference_as_percent_of_the_mean_size": 0.5, "mean_absolute_difference_in_changes_between_members_as_percent_of_their_mean_size": 20.7}}}]}